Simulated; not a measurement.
{"formula": "FeTe2", "space_group": "Pnnm", "property": "relaxed structure and ground state", "method": {"name": "rev-vdW-DF2", "program": "VASP 6.6.1", "in_general": "The crystal is relaxed with density functional theory in VASP, a plane-wave PAW code, using rev-vdW-DF2, a nonlocal van der Waals functional, with spin. DFT starts from a learned potential's guess (PET-MAD or PET-OMat) where that lies near the starting structure, and from the starting structure too where the guess goes far. A few collinear magnetic orders are tried wherever a moment survives, and the relaxation keeps the starting symmetry unless such an order lowers it. All this is at 0 K, for perfectly ordered crystals, without zero-point energy, spin–orbit coupling or a Hubbard U. VASP gives the energies, forces and stresses, and our own optimiser moves the atoms and the cell, with the stress corrected for the finite cutoff."}, "structure": {"cell": {"a": 5.24, "b": 6.234, "c": 3.869}, "sites": [["Fe", "2a", 0, 0, 0], ["Te", "4g", 0.2274, 0.3606, 0]], "relaxed_in": "rev-vdW-DF2", "starting_structure": "a calculated one from the Materials Project", "before_relaxation": {"space_group": "Pnnm", "cell": {"a": 5.244, "b": 6.243, "c": 3.874}, "sites": [["Fe", "2a", 0, 0, 0], ["Te", "4g", 0.2243, 0.3628, 0]]}}, "values": {"volume_Å3_per_atom": 21.07, "density_g_per_cm3": 8.17, "formation_energy_eV_per_atom": -0.202, "band_gap_eV": 0.0, "magnetic_order": "none"}, "notes_on_the_results": {"notes": ["Relaxed FeTe₂: space group Pnnm, 6 atoms in the primitive cell, 21.07 Å³ per atom, 8.17 g/cm³", "Neighbours: Fe has 6 Te (2 at 2.54 and 4 at 2.56 Å) [FeTe₆ octahedron, angles 82 to 98°]. Te has 3 Fe (1 at 2.54 and 2 at 2.56 Å) and 1 Te at 2.95 Å. The shortest Fe–Fe distance is 3.87 Å.", "Formation energy: −0.202 eV per atom, from ferromagnetic bcc Fe (space group Im-3m) and trigonal Te (space group P3_121).", "Magnetism: no moments. No lower state came from starting with parallel or opposed spins.", "Band gap (rev-vdW-DF2): none, or under 0.05 eV, as the valence and conduction bands touch or nearly do. They are at most 0.03 eV apart, and the search goes no further. The density of states at the Fermi level, averaged over about 0.1 eV, is 0.05 per eV per atom."]}, "run_times": {"this_calculation": ["The learned potential PET-OMat, first guess at the structure, which DFT may not use (6 atoms): 9 s on 4 vCPUs (AMD EPYC).", "VASP, rev-vdW-DF2 single point, 12 runs: from 30 s (6 atoms, 200 k-points, light settings) to 5.3 min (12 atoms, 90 k-points, spin-polarised, light settings) on 16 vCPUs, summing to 25 min.", "The learned potential PET-OMat, finite-difference Hessian to precondition DFT's relaxation (6 atoms): 9 s on 4 vCPUs (Intel Xeon).", "VASP, rev-vdW-DF2 relaxation (6 atoms, 160 k-points, 4 steps): 2.0 min on 16 vCPUs (AMD EPYC).", "VASP, rev-vdW-DF2 single point with band energies (6 atoms, 360 k-points, bands at 694 k-points): 2.7 min on 16 vCPUs (Intel Xeon).", "Together these used 7.9 vCPU-hours."]}}